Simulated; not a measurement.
{"formula": "FeGe2", "space_group": "Fm-3m", "property": "surface energy and work function", "of": {"face": "(3 1 1)", "termination": "half a plane of Fe, with Ge at 0.44 Å beneath it as cut"}, "method": {"name": "r²SCAN on a slab", "program": "dft"}, "notes": ["The cut leaves half of one plane on each side, and a face that ends in a whole plane can have very different values.", "The cut breaks 21.7 Fe–Ge (2.50 Å) bonds per nm², for the two new faces together.", "The slab is bare and stoichiometric. A learned potential (PET-OMat) chose its cut and starting positions, from which r²SCAN relaxed it.", "The remaining notes are on the crystal's structure and ground state.", "r²SCAN puts the magnetic metals Cr, Fe and Co too low in energy beside many of their compounds, so one that has been made can seem unstable, most of all where that element is among its competing phases.", "r²SCAN can give a metal moments that are too large, or that the real one lacks, and can choose the wrong order."], "caution": "Some of these results are doubtful; see the notes after them.", "values": {"surface_energy_J_per_m2": null, "work_function_eV": null}, "structure": {"cell": {"a": 5.78}, "sites": [["Fe", "4a", 0, 0, 0], ["Ge", "8c", 0.25, 0.25, 0.25]], "relaxed_in": "r²SCAN", "starting_structure": "a guess, made by putting other elements into a known structure and scaling its cell", "slab": {"atoms": 36, "thickness_A": 10.5, "surface_cell": {"a": 7.05, "b": 8.16, "gamma": 106.2}}}, "ground_state": {"method": "r²SCAN", "program": "dft", "energy_above_hull_meV_per_atom": 244, "magnetic_order": "antiferromagnetic"}, "notes_on_the_results": {"notes": ["The slab, or the cell that it's set against, may not have kept the crystal's state of spins and orbitals. So its figures are unreliable, and none is given as a value.", "The remaining notes are on the crystal's structure and ground state.", "Another structure of this formula, one from the Materials Project in space group I4/mcm, lies 115 meV per atom below the crystal.", "In its magnetic order, a distortion strains the crystal by up to 0.8%, which is averaged out in the structure that is given."], "on_the_method": {"known_error": "None applies, since it gives no value."}}, "run_times": {"this_property": ["The learned potential PET-OMat, first guess at the structure, which DFT may not use (6 atoms): 9 s on 4 vCPUs (AMD EPYC).", "The learned potential PET-OMat, screening and relaxations of candidate slabs, 3 runs (at most 96 atoms): from 44 s (1 face) to 3.5 min (7 faces) on 16 vCPUs, summing to 5.3 min.", "r²SCAN relaxation in a fixed cell, 4 runs (spin-polarised, cell with vacuum): from 28 s (18 atoms, 63 k-points, 5 steps) to 4.5 min (36 atoms, 30 k-points, 10 steps) on 16 vCPUs (AMD EPYC), summing to 6.8 min.", "r²SCAN single point, 8 runs (spin-polarised): from 18 s (12 atoms, 1,120 k-points) to 3.9 min (36 atoms, 56 k-points, cell with vacuum) on 16 vCPUs, summing to 9.2 min.", "Together these used 5.7 vCPU-hours.", "These runs were for 4 cuts of its faces together."]}}